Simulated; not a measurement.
{"molecule": "Zr(OMe)4(PH3)", "what": "The cross section and rate for the ionisation of tetramethoxo(phosphine)zirconium by electrons, with its polarisability, in the gas", "formula": "C4H15O4PZr", "ligands": {"OMe": "methoxo", "PH3": "phosphine"}, "about": "Each species is calculated as one molecule in vacuum, in its lowest form found. Molecules are chosen to fill series, and some have never been made.", "series": ["The ions of Zr(PH3)X4, in the gas", "The ions of Zr(OMe)4L (L neutral), in the gas"], "method": {"structure": "The lowest form found of the neutral, a singlet, from starts that the learned potential OrbMol-v2 proposed. It was relaxed in ωB97X-D3(BJ), in PySCF.", "cross_section": "The binary-encounter-Bethe (BEB) model of Kim and Rudd (Phys. Rev. A 50, 3954), a formula with no fitted constant, on the binding and kinetic energies of Hartree–Fock orbitals from PySCF 2.15.1. Those are in def2-TZVP. The level with the largest share (87%) of the orbital that ωB97X-D3(BJ)'s ion lacks is moved to ωB97M-V's vertical ionisation energy, as is any that lies above that, and the others keep Hartree–Fock's energies, which are often too deep. The rates depend strongly on those levels, so they're rougher than the peak. It's the total over all the ions that a collision gives, but leaves out excitation followed by autoionisation. Orbitals of like energies are listed together. Atoms beyond Ne have that basis uncontracted, and SBKJC core potentials, after Huo and Kim (Chem. Phys. Lett. 319, 576). Ionisation from those cores is left out.", "on_G₀W₀'s_levels": "The same sum, on ωB97X-D3(BJ)'s orbitals in that basis, with their binding energies from PySCF's G₀W₀ (density-fitted, by analytic continuation), and with no level moved. Each estimates a band of the photoelectron spectrum, without spin–orbit coupling, though beyond about 20 eV a real band often breaks up into satellites. Levels that DFT puts deeper than 40 eV only keep DFT's energies, and are marked so. A level's make-up is Löwdin's, in the free atoms' orbitals.", "dipole_and_polarisability": "ωB97M-V without its VV10 term, in PySCF, with all electrons in x2c-TZVPPall and diffuse functions. The polarisability is the electronic part alone, from the dipole in small static fields."}, "checks_against_measurements": ["On 1 measured peak cross section of a transition metal's compound, BEB on Hartree–Fock's levels is off by 0.30 Å² (2.0%), but that is too few to judge. BEB on G₀W₀'s levels is off by 9.7%.", "The rates, and the cross sections away from the peak, aren't checked.", "On 23 measured first photoelectron bands of transition metals' compounds (mostly closed shells), G₀W₀ is off by a mean of 0.25 eV (2.6%) and at most 0.7 eV, which passes the limit of 5% that was set beforehand. Their deeper levels aren't checked.", "On 16 measured polarisabilities (of hydrides, halides, three metallocenes and OsO4), ωB97M-V is off by a mean of 0.31 Å³ (3.6%), which passes the limit of 6% that was set beforehand, as do its trends. It had no case like this one, so this counts as unchecked."], "vertical_ionisation_energy_eV": {"ωB97M-V": 9.3, "PBE0-D3(BJ)": 8.69, "r²SCAN-D4": 8.24, "B2GP-PLYP-D3(BJ)": 9.07}, "Hartree–Fock_orbitals_[binding_eV,kinetic_eV,electrons]": [[10.6, 36.8, 2, "moved to the ionisation energy"], [11.2, 54.0, 6], [11.7, 48.5, 4], [12.2, 44.1, 4], [12.3, 38.5, 2], [14.8, 18.3, 4], [16.1, 42.5, 8], [16.3, 35.4, 6], [16.6, 39.6, 8], [16.7, 43.2, 2], [23.7, 16.8, 2], [24.1, 37.2, 2], [24.2, 43.4, 6], [34.6, 69.7, 6], [35.3, 70.5, 2], [41.9, 42.1, 6], [68.7, 27.7, 2], [306.5, 436.1, 8], [558.2, 794.4, 8]], "BEB_cross_section_Å²": {"10 eV": 0.1, "12 eV": 0.602, "15 eV": 2.7, "20 eV": 7.85, "30 eV": 16.1, "50 eV": 23.3, "70 eV": 25.4, "100 eV": 25.3, "200 eV": 20.7, "500 eV": 12.4, "1000 eV": 7.6}, "its_peak": {"eV": 82, "Å²": 25.6}, "BEB_rate_coefficient_for_Maxwellian_electrons_m³_per_s": {"kT = 2 eV": {"value": 4.4e-16, "with_the_methods'_highest_and_lowest_ionisation_energies": [4.4e-16, 6.2e-16]}, "kT = 3 eV": {"value": 3.9e-15, "with_the_methods'_highest_and_lowest_ionisation_energies": [3.9e-15, 4.7e-15]}, "kT = 5 eV": {"value": 2.8e-14, "with_the_methods'_highest_and_lowest_ionisation_energies": [2.8e-14, 3.1e-14]}, "kT = 10 eV": {"value": 1.6e-13, "with_the_methods'_highest_and_lowest_ionisation_energies": [1.6e-13, 1.7e-13]}}, "on_G₀W₀'s_levels": {"G₀W₀_levels_[binding_eV,kinetic_eV,electrons,make-up]": [[9.5, 49.1, 2, "59% O 2p"], [9.7, 57.6, 6, "76% O 2p"], [10.3, 51.0, 4, "64% O 2p"], [10.9, 46.8, 4, "52% O 2p"], [11.3, 28.6, 2, "43% P 3p, 20% O 2p"], [14.0, 21.7, 2, "47% H 1s, 36% P 3p"], [14.1, 18.4, 2, "50% H 1s, 42% P 3p"], [14.8, 34.1, 6, "45% C 2p, 24% O 2p"], [14.8, 41.3, 4, "40% C 2p, 34% O 2p"], [14.8, 43.1, 4, "40% O 2p, 34% C 2p"], [15.1, 36.5, 6, "39% C 2p, 30% O 2p"], [15.1, 41.3, 2, "37% O 2p, 34% C 2p"], [15.1, 46.2, 2, "45% O 2p, 29% C 2p"], [21.4, 11.6, 2, "54% P 3s, 37% H 1s"], [21.4, 45.1, 8, "35% C 2s, 32% H 1s"], [29.4, 70.4, 8, "61% O 2s"], [36.9, 41.0, 6, "91% Zr 4p"], [60.3, 27.8, 2, "96% Zr 4s", "DFT's"], [280.5, 435.6, 8, "99% C 1s", "DFT's"], [522.0, 793.8, 8, "100% O 1s", "DFT's"]], "BEB_cross_section_Å²": {"10 eV": 0.13, "12 eV": 1.53, "15 eV": 4.25, "20 eV": 10.9, "30 eV": 20.2, "50 eV": 28.0, "70 eV": 29.9, "100 eV": 29.4, "200 eV": 23.7, "500 eV": 14.1, "1000 eV": 8.59}, "its_peak": {"eV": 77, "Å²": 30.0}, "BEB_rate_coefficient_for_Maxwellian_electrons_m³_per_s": {"kT = 2 eV": 7.7e-16, "kT = 3 eV": 6.2e-15, "kT = 5 eV": 4e-14, "kT = 10 eV": 2.1e-13}, "agreement": "Its first level, at 9.52 eV, is 2% above ωB97M-V's vertical ionisation energy. Its peak is 17% above that on Hartree–Fock's levels, and its rate at kT = 3 eV is 57% above theirs."}, "in_ωB97M-V": {"dipole_moment_D": 1.71, "mean_polarisability_Å³": 21.3}, "atoms_in_ωB97X-D3(BJ)_Å": "Zr 0.000 0.000 0.000; C 0.312 -1.150 -2.938; O 0.757 -0.653 -1.706; H 0.721 -2.161 -3.121; H 0.645 -0.497 -3.766; H -0.791 -1.215 -2.976; C 0.982 -1.847 2.554; O 0.339 -1.148 1.538; H 2.075 -1.668 2.538; H 0.605 -1.538 3.546; H 0.817 -2.935 2.452; C -3.274 -0.263 -0.446; O -1.886 -0.216 -0.361; H -3.594 -0.655 -1.429; H -3.712 0.745 -0.322; H -3.696 -0.920 0.337; C 0.770 3.168 0.541; O 0.222 1.910 0.312; H 1.875 3.119 0.614; H 0.517 3.865 -0.279; H 0.390 3.599 1.484; P 2.932 0.149 0.063; H 3.849 0.588 1.048; H 3.476 0.886 -1.011; H 3.571 -1.076 -0.227", "run_times": ["ωB97X-D3(BJ) relaxations of a neutral species, with its vibrations, and its single points in four functionals and with spin–orbit coupling, and its ions at that structure, its Hartree–Fock orbitals and its dipole in small fields, in PySCF (25 atoms): 1,573 s on 16 vCPUs (AMD EPYC).", "ωB97X-D3(BJ) single points of a neutral and its cation, with the neutral's Hartree–Fock orbitals and G0W0 levels, in PySCF (25 atoms): 291 s on 16 vCPUs (Intel Xeon)."]}